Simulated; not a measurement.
{"formula": "(NH4)2V3O8", "space_group": "P4bm", "property": "orbital make-up of the electronic states", "method": {"name": "r²SCAN+U+rVV10 (U = 1 eV on V), with Löwdin's projections of the states", "program": "our DFT code", "known_error": "In our tests on eleven compounds of Cr to Ni, VASP's U, which acts on other orbitals than our DFT code's, gave the d states 1 to 9 points more of the valence edge, in one made the lowest empty state another band's, and moved the d states' centre up by up to 0.4 eV and the anion's p down by up to 0.6 in the five where those were compared, while another choice of orbitals often changes a share by 10 to 60% of itself."}, "notes": ["Our DFT code projects the states on free atoms' orbitals, made orthogonal by Löwdin's method, and our own script averages over energy, so counts and shares are approximate.", "A shell's centre is the mean energy of the middle 80% of its filled states, over all its element's atoms, and its marks are the means around their 10% and 90% points. Its count includes its share of the bonds, so a formally empty shell has one too.", "What a shell has below the lowest energy that is counted, as in the 2s bands of N, O and F, is left out, so its count can be short.", "Energies are from the valence-band top, and states are counted down to −12 eV. A shell may have gaps between its marks, so its centre is a mean and needn't be a level. Weight in a distant band can pull a mark far out, and the centre too.", "The U lowers the filled states of the shell that it acts on and raises the empty ones, so these figures depend on its size.", "The shares of the highest filled and the lowest empty state are means over any states that are degenerate with them. Those within 0.3 eV can differ, since a flatter band nearby can outweigh that state.", "The rest of the states lies in shells that aren't named, such as most elements' outer s, or in no orbital, as between the atoms. Most metals' empty p shells aren't projected on, so their neighbours' counts and shares take in part of that weight.", "The remaining notes are on the crystal's structure and ground state.", "r²SCAN+U+rVV10 can choose the wrong magnetic order, or give one to a crystal that really has none.", "A U can give moments to a compound with one d electron that really has none, as it does the metal SrVO₃, and VO₂, whose ions really pair."], "caution": "The crystal's structure or ground state is in some doubt; see the notes after the results.", "structure": {"cell": {"a": 8.867, "c": 5.445}, "sites": [["N", "4c", 0.1734, 0.6734, 0], ["H", "4c", 0.107, 0.607, 0.1087], ["H", "4c", 0.2436, 0.7436, 0.1008], ["H", "8d", 0.1065, 0.7394, 0.8905], ["V", "2a", 0, 0, 0.5357], ["V", "4c", 0.3674, 0.8674, 0.5387], ["O", "2a", 0, 0, 0.2427], ["O", "2b", 0.5, 0, 0.6577], ["O", "4c", 0.3724, 0.8724, 0.2378], ["O", "8d", 0.0818, 0.1934, 0.6467]], "relaxed_in": "r²SCAN+U+rVV10 (U = 1 eV on V)", "starting_structure": "a measured one from the Crystallography Open Database"}, "values": {"filled_shells": {"N 2p": {"electrons_per_atom": 4.2, "centre_eV": -8.86, "lower_mark_eV": -9.1, "upper_mark_eV": -7.5}, "H 1s": {"electrons_per_atom": 0.4, "centre_eV": -8.87, "lower_mark_eV": -9.1, "upper_mark_eV": -8.4}, "V 3d": {"electrons_per_atom": 3.0, "centre_eV": -4.61, "lower_mark_eV": -5.8, "upper_mark_eV": -1.7}, "O 2p": {"electrons_per_atom": 4.8, "centre_eV": -3.91, "lower_mark_eV": -5.6, "upper_mark_eV": -2.5}}, "shares_within_0.3_eV_of_the_valence_band_top_percent": {"V 3d": 79, "O 2p": 19, "the rest": 1}, "shares_within_0.3_eV_of_the_conduction_band_bottom_percent": {"V 3d": 74, "O 2p": 23, "the rest": 3}, "shares_of_the_highest_filled_state_percent": {"V 3d": 78, "O 2p": 20, "the rest": 1}, "shares_of_the_lowest_empty_state_percent": {"V 3d": 70, "O 2p": 26, "the rest": 4}, "other_spins_edge_below_the_valence_band_top_eV": 2.12, "other_spins_edge_above_the_conduction_band_bottom_eV": 0.04, "top_and_bottom_have_opposite_spins": false}, "ground_state": {"method": "r²SCAN+U+rVV10", "program": "our DFT code", "energy_above_hull_meV_per_atom": 35, "magnetic_order": "ferromagnetic", "kind_of_order_is_decided_in_this_method": false}, "notes_on_the_results": {"notes": ["The remaining notes are on the crystal's structure and ground state.", "The magnetic order is undecided, since the lowest states are too close to rank with confidence.", "The electrons with a U may settle in several states, and this is the lowest that a search found in this cell."]}, "run_times": {"this_property": ["Our DFT code, r²SCAN+U+rVV10 single point with density of states (42 atoms, 45 k-points, 490-point k-mesh for the density of states, spin-polarised): 2.3 min on 16 vCPUs (AMD EPYC)."]}}